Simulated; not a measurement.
{"formula": "BaSrMgAs2", "space_group": "Cmc2_1", "property": "band gap under pressure", "method": {"name": "r²SCAN+rVV10, from cells of slightly less and more volume with the shape and atoms relaxed, at 0 K", "program": "dft", "known_error": "In our tests of r²SCAN on nine mostly stiff crystals without moments, the gap's dE/d ln V was on average 1.0 eV from the measured one and its dE/dP 7 meV per GPa, though a soft crystal's error per GPa can be many times that."}, "notes": ["The remaining notes are on the crystal's structure and ground state.", "The gap in r²SCAN+rVV10 is typically 20 to 30% too narrow, by our tests."], "caution": "The crystal's structure or ground state is in some doubt; see the notes after the results.", "values": {"gap_slope_with_pressure_meV_per_GPa": null, "gap_slope_with_log_volume_eV": null, "least_direct_gap_slope_with_log_volume_eV": -3.54, "hydrostatic_bulk_modulus_GPa": 38.6}, "structure": {"cell": {"a": 4.466, "b": 16.452, "c": 8.246}, "sites": [["Ba", "4a", 0, 0.0503, 0], ["Sr", "4a", 0, 0.2022, 0.3407], ["Mg", "4a", 0, 0.4037, 0.1393], ["As", "4a", 0, 0.1781, 0.7082], ["As", "4a", 0, 0.4428, 0.8085]], "relaxed_in": "r²SCAN+rVV10", "starting_structure": "a calculated one from the Open Quantum Materials Database"}, "ground_state": {"method": "r²SCAN+rVV10", "program": "dft", "energy_above_hull_meV_per_atom": 50, "band_gap_eV": 1.39, "magnetic_order": "none"}, "notes_on_the_results": {"notes": ["With 2% less and more volume (steps of 0.02 in ln V), and the shape and atoms relaxed, the pressure changes by +0.80 and −0.75 GPa, which is a bulk modulus of 38.6 GPa. Each 1% of volume changes a by 0.31%, b by 0.51% and c by 0.18%.", "The r²SCAN+rVV10 gap changes by −16 meV when squeezed and by −27 meV when stretched. Those make no single slope, as the bottom of the conduction bands moves to another k-point when stretched. The squeezed side alone gives a dE/d ln V of 0.79 eV and the stretched side −1.34, and neither counts as a result.", "The least direct gap changes by +72 meV when squeezed and by −69 meV when stretched, so its dE/d ln V is −3.54 eV and its dE/dP is 91.7 meV per GPa.", "The remaining notes are on the crystal's structure and ground state.", "The crystal lies 50 meV per atom above another structure of this formula, one built by analogy with a form of BaCaMgAs₂, in space group Cmc2_1 too but with its atoms arranged differently."]}, "run_times": {"this_property": ["r²SCAN+rVV10 relaxation in a fixed cell, 8 runs (10 atoms, 144 k-points): from 8 s (1 step) to 19 s (3 steps) on 16 vCPUs, summing to 2.1 min.", "r²SCAN+rVV10 single point with band energies, 3 runs (10 atoms, 45 k-points, bands at 26 k-points): 26 to 27 s each on 4 vCPUs (Intel Xeon), summing to 80 s.", "Together these used 39 vCPU-minutes."]}}